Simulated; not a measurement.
{"formula": "GaS", "space_group": "P6_3/mmc", "property": "the gap in a hybrid whose exact exchange follows the crystal's screening at every distance", "method": {"name": "a range-separated dielectric-dependent hybrid, starting from the crystal as relaxed in r²SCAN+rVV10", "program": "dft", "run_in": "DD-RSH-CAM with spin–orbit coupling", "in_general": "DD-RSH-CAM (Chen et al., 2018, Phys. Rev. Materials 2, 073803) has full exact exchange at short range, and at long range a share 1/ε∞, by r²SCAN. Elements beyond Ni bring spin–orbit coupling, except beside some lanthanides. Zero-point motion is omitted. On 37 semiconductors without O or Cu, at measured cells, its mean error was 0.16 eV, and plain HSE06's 0.22. Many oxides' gaps are 0.5 to 1 eV too wide. The DFT code gives the permittivity, the screening and the levels. Our own scripts fit the range, and find the band edges, taking levels between the k-mesh's points from a like hybrid of shorter range."}, "values": {"band_gap_by_DD-RSH-CAM_in_eV": 2.69, "excess_of_the_least_direct_gap_over_the_band_gap_by_DD-RSH-CAM_in_eV": 0.57, "electronic_permittivity_by_r²SCAN": 5.86, "inverse_range_of_the_screening_in_Å⁻¹": 1.24}, "structure": {"cell": {"a": 3.579, "c": 15.565}, "sites": [["Ga", "4f", "1/3", "2/3", 0.1717], ["S", "4f", "1/3", "2/3", 0.6029]], "relaxed_in": "r²SCAN+rVV10", "starting_structure": "a measured one from the Crystallography Open Database"}, "notes_on_the_results": {"notes": ["The DFT code calculated the crystal as relaxed in r²SCAN+rVV10, with no atom moved, and made its orbitals self-consistent in the dielectric-dependent hybrid DD-RSH-CAM. Here its share of exact exchange falls from 100% at short range to 17.1% at long range, and the rest is PBE's. The share is half way down when two electrons are 0.38 Å apart.", "The share at long range is the inverse of the electronic permittivity, which by perturbation theory in r²SCAN is 5.86, the mean of the principal values 4.84, 6.37 and 6.37.", "The inverse range, μ = 1.24 Å⁻¹, is fitted to the screening, as calculated at 738 wavevectors in the random-phase approximation on r²SCAN's bands.", "Band gap in DD-RSH-CAM, with spin–orbit coupling: 2.69 eV, indirect, from Γ to M. The least direct gap is 3.26 eV, at Γ. Without the coupling the band gap is the same."]}, "run_times": {"this_calculation": ["r²SCAN DFPT permittivity and Born charges with their ground state (8 atoms, 128 k-points, 128-point k-mesh for the field's response in a reduced basis): 49 s on 16 vCPUs (Intel Xeon).", "RPA@r²SCAN dielectric matrix at one q-point with its ground state (8 atoms, 9 k-points, 720 empty bands, 150 eV screening cutoff): 21 s on 16 vCPUs (Intel Xeon).", "DD-RSH-CAM single point (8 atoms, 98 k-points): 15 s on 16 vCPUs (Intel Xeon).", "DD-RSH-CAM's screened stand-in single point with band energies (8 atoms, 98 k-points, bands at 4 k-points): 54 s on 16 vCPUs (AMD EPYC).", "r²SCAN+SOC single point with band energies (8 atoms, 72 k-points, with a search for the band edges over many further k-points): 29 s on 16 vCPUs (Intel Xeon).", "DD-RSH-CAM+SOC single point (8 atoms, 98 k-points): 11 min on 16 vCPUs (Intel Xeon).", "DD-RSH-CAM's screened stand-in+SOC single point with band energies (8 atoms, 98 k-points, bands at 1 k-point): 3.7 min on 16 vCPUs (Intel Xeon).", "Together these used 4.5 vCPU-hours."]}}